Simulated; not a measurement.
{"formula": "Bi4SiTe7", "space_group": "P-3m1", "property": "point defect", "of": {"defect": "Bi vacancy", "site": ["Bi", "2d", "1/3", "2/3", 0.1502]}, "method": {"name": "r²SCAN+rVV10 supercell at one k-point, searched from several starting structures in PBEsol, corrected for its size, and set against HSE06's band edges", "program": "VASP 6.6.1, with our DFT code for the band edges and the permittivity, and pydefect 0.10.1 for the correction"}, "notes": ["Two or more of the vacancy's holes can bond the anions around it in many ways, and the search began from few of those. In our tests on cations' vacancies a wider one lowered some states by over 1 eV, and changed the stable charges of 25 of 38, mostly by adding a positive one low in the gap. So at the charges that hold that many holes the energy may be too high, and a stable charge or a level may be missing or wrong. Whether a charge more positive than −2 is stable isn't known, since that turns on an energy that this method can't give.", "The remaining notes are on the crystal's structure and ground state.", "Without spin–orbit coupling, the gap in r²SCAN+rVV10 of a compound of Pb, Bi or Po can be far wider than the real one, as it is in PbTe and Bi₂Te₃.", "With spin–orbit coupling a gap in r²SCAN+rVV10 is usually too narrow, so it needn't be nearer the real one than the gap without."], "caution": "Some of these results are doubtful; see the notes after them.", "values": {"host_band_gap_eV": 0.92, "stable_charges": [-2, -3], "further_charges_may_be_stable": true, "transition_levels": [{"charges": "-2/-3", "above_valence_band_eV": null, "below_conduction_band_eV": null}], "formation_energy_with_fermi_level_at_valence_band_top_eV": {"-2": null, "-3": 1.7}, "formation_energy_with_fermi_level_in_mid_gap_eV": 0.32, "growth_for_these_energies": {"favours_the_defect": "most", "chemical_potentials_from_elements_at_0_K_eV": {"Bi": -0.23}, "in_equilibrium_with": ["the phases into which the crystal would decompose, in its place", "elemental Si", "solid Bi₂Te₃ from the Materials Project", "solid BiSiTe₃ from OQMD"]}}, "structure": {"cell": {"a": 4.336, "c": 24.426}, "sites": [["Bi", "2d", "1/3", "2/3", 0.1502], ["Bi", "2d", "1/3", "2/3", 0.4154], ["Si", "1a", 0, 0, 0], ["Te", "1b", 0, 0, 0.5], ["Te", "2c", 0, 0, 0.2217], ["Te", "2d", "1/3", "2/3", 0.6559], ["Te", "2d", "1/3", "2/3", 0.936]], "relaxed_in": "r²SCAN+rVV10", "starting_structure": "a calculated one from the Alexandria database"}, "ground_state": {"method": "r²SCAN+rVV10", "program": "our DFT code", "energy_above_hull_meV_per_atom": 76, "magnetic_order": "none"}, "notes_on_the_results": {"notes": ["By its imaginary polar vibration the perfect crystal would distort at 0 K, and these numbers are for the undistorted form.", "Charges from +3 to −3 were calculated, in a supercell of 84 atoms whose images lie 11.5 Å apart. There, at one mean-value k-point, away from Γ, VASP relaxed 15 defect structures with PBEsol, and then, with r²SCAN+rVV10, the best at each charge that the defect held. A relaxation stops, often at its first step in the second functional, once it is predicted to gain under 4 meV more in the first or 8 meV in the second, and that gain is counted. One that runs out of steps may have up to 50 meV left. The size correction (after Kumagai and Oba) uses a static permittivity taken as 29 to over 200 by axis. In our DFT code's perturbation theory with r²SCAN a polar vibration is imaginary, at 25i cm⁻¹, so the crystal has no static permittivity of its own, and that vibration is taken as real and very soft. Of two sites it is on the one that is lowest at a charge of +1, by 0.22 eV in PBEsol. Its other charges were started only there, and on another site its levels may differ.", "Aligned by the mean electrostatic potential, HSE06's valence-band top lies 0.15 eV below r²SCAN+rVV10's, and its conduction-band bottom 0.02 eV above r²SCAN+rVV10's, whose gap is 0.75 eV with the supercell's settings. Spin–orbit coupling is left out, and may narrow that gap by up to about 1 eV. Unless it is said below, a deep level stays put while those edges move, so its depth changes by that edge's shift.", "The level (−2/−3) isn't settled: at a charge of −2, the search for a trapped hole found only one that is spread over many atoms, whose depth this method can't give. It isn't known whether the defect can turn positive.", "At a charge of −3, its 6 nearest Te (at first 3.05 to 3.27 Å away) move about 0.05 Å inwards.", "These energies put the crystal 76 meV per atom above its competing phases of other formulas, so it is taken as level with them, which narrows the chemical potentials' range or fixes them.", "These numbers aren't settled, and are only for information. With the Fermi level at the valence-band top, the formation energy came out at 1.68 eV or less at a charge of 0, 1.68 eV or less at −1 and 1.69 eV or less at −2. A bound isn't a run's energy, but that of the next charge with a weakly bound carrier added.", "With the Fermi level less than 0.35 eV below the conduction-band bottom its energy is below zero, so it would form until it had pushed the Fermi level back. No growth is in equilibrium with so unstable a crystal. Its own atoms' chemical potentials are on average 0.08 eV higher than those that are used, and one element's may be many times that, which would shift the formation energies, but not the levels.", "The remaining notes are on the crystal's structure and ground state.", "Spin–orbit coupling takes the ground state's density of states at the Fermi level from 0.00 to 0.02 per eV per atom."], "on_the_method": {"known_error": "This sort of defect wasn't checked systematically, but donors' levels deeper than 0.1 eV were 0.4 eV from measured ones on average, and anion vacancies' 0.6 eV; formation energies were 0.5 eV off for Schottky and Frenkel pairs, nearly all in halides, and a like calculation of neutral oxygen vacancies was 0.8 eV off."}}, "run_times": {"this_property": ["Our DFT code, r²SCAN single point, 2 runs (12 atoms): 9 s (27 k-points) and 14 s (144 k-points) on 4 vCPUs (AMD EPYC).", "Our DFT code, r²SCAN single point with band energies (12 atoms, 98 k-points, bands at 39 k-points): 12 s on 16 vCPUs (AMD EPYC).", "Our DFT code, r²SCAN single point with band energies (12 atoms, 98 k-points, bands at 3 k-points): 13 s on 4 vCPUs (AMD EPYC).", "Our DFT code, HSE06 single point with band energies (12 atoms, 36 k-points, bands at 4 k-points): 2.1 min on 16 vCPUs (AMD EPYC).", "Our DFT code, r²SCAN single point with band energies (12 atoms, 98 k-points, bands at 4 k-points): 16 s on 4 vCPUs (AMD EPYC).", "Our DFT code, r²SCAN DFPT Γ-point phonons, permittivity and Born charges with their ground state (12 atoms, 144 k-points, 288-point k-mesh for the density and further k-points of its own for the field's response): 2.6 min on 16 vCPUs (AMD EPYC).", "Our DFT code, r²SCAN DFPT Γ-point phonons with their ground state (12 atoms, 441 k-points): 3.4 min on 16 vCPUs (AMD EPYC).", "pydefect, finite-size charge corrections, 21 runs: 2 to 7 s each on 4 vCPUs, summing to 74 s.", "Its runs, timed or not, include those on the perfect crystal, and any on an element, but not those behind its hull of competing phases."]}}